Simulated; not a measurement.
{"formula": "CoFe2O4", "space_group": "Imma", "property": "the elastic constants, and the bulk, shear and Young's moduli", "method": {"name": "small strains, starting from the crystal as relaxed in r²SCAN+D4", "program": "our DFT code", "run_in": "r²SCAN+D4", "as_run": ["Our DFT code strained the relaxed crystal, in r²SCAN+D4."], "in_general": "The cell is strained slightly along each independent direction, its atoms are relaxed, and the elastic constants are read from the stresses, in the ground state's own method and magnetic order. The moduli are Hill's means for a dense polycrystal at 0 K. They say how a perfect crystal gives at first, and nothing of when it yields or breaks. Our DFT code, VASP or ABINIT gives the forces and stresses, and our own scripts fit the constants to them. Outside our DFT code they also relax the atoms, and they correct VASP's stress for its cutoff.", "caveats": ["The ground state's runs didn't search the filling of the open d or f shell, so a state of lower energy, perhaps with a gap, may have been missed.", "The real crystal is a cubic spinel that is mostly inverse, with Co and Fe mixed on the octahedral sites. This is an ordered model of the wholly inverse one, in Imma, whose a and b axes lie at 45° to the cube's."]}, "notes": ["Our DFT code strained the relaxed crystal, in r²SCAN+D4."], "caution": "Some of these results are doubtful; see the notes after them.", "values": {"bulk_modulus_in_GPa": null, "shear_modulus_in_GPa": null, "Young's_modulus_in_GPa": null}, "structure": {"cell": {"a": 5.939, "b": 5.853, "c": 8.37}, "sites": [["Co", "4a", 0, 0, 0], ["Fe", "4c", 0.25, 0.25, 0.25], ["Fe", "4e", 0, 0.25, 0.6207], ["O", "8h", 0, 0.0129, 0.2497], ["O", "8i", 0.2415, 0.25, 0.008]], "relaxed_in": "r²SCAN+D4", "starting_structure": "a guess, made by putting its elements into the structure of NiFe2O4 from the Materials Project"}, "notes_on_the_results": {"notes": ["Stiffness: no reliable result. By the program dftd4, D4's coefficients change steeply with the strain, as they do at a step in that term, so the stresses give no reliable elastic constants.", "A linear fit to the stresses all the same gives, in GPa, C₁₁ = 312, C₁₂ = 129, C₁₃ = 142, C₂₂ = 310, C₂₃ = 159, C₃₃ = 263, C₄₄ = 79.7, C₅₅ = 75.2, C₆₆ = 55.3 (atoms relaxed under strains of about 2%, x along a and y in the plane of a and b). Hill's mean of those gives a bulk modulus of 194 GPa and a shear modulus of 71.1 GPa. These numbers may be far off, and don't count as results."]}, "run_times": {"this_calculation": ["Our DFT code, r²SCAN+D4 relaxation in a fixed cell for the elastic constants, 7 runs (14 atoms, 12×12×12 k-mesh, spin-polarised): from 5.5 min to 26 min (both of those: 5 steps) on 16 vCPUs, summing to 1.7 h.", "Our DFT code, r²SCAN+D4 relaxation in a fixed cell for the elastic constants, with its SCF unconverged (14 atoms, 12×12×12 k-mesh, spin-polarised): 4.8 min on 16 vCPUs (AMD EPYC).", "dftd4, D4 dispersion coefficients under strain (14 atoms): 1 s on 4 vCPUs (Intel Xeon).", "Together these used 29 vCPU-hours."]}}